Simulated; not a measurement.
{"formula": "Y2ZnGa3", "space_group": "Fmmm", "property": "relaxed structure and formation energy", "method": {"name": "r²SCAN", "program": "dft", "known_error": "On alloys and other crystals with few anions or none in our tests, it missed measured formation enthalpies by 0.05 eV per atom and volumes by 1.5% on average. Its competing phases and elements may have used any of our builds. Put on one zero, their energies agreed within 0.13 meV per atom in nine of ten, but about one magnetic run in fifty ended in another state."}, "notes": ["The hull is built from a list of measured and predicted phases of these elements, in the same method. Most of those were relaxed by a learned potential and then loosely by DFT, which in a few left the potential's cell as it was.", "In our tests the cohesive energies of 22 transition metals missed by 0.4 eV per atom on average, and a compound carries its elements' errors in proportion.", "The states at the Fermi level are averaged over about 0.1 eV.", "A label such as Y1 counts that element's sites, in the structure's order.", "The formation energy is relative to hcp Y (ferromagnetic in r²SCAN, unlike the real metal; the moments lower that metal by about 40 meV per Y atom), hcp Zn and α-Ga."], "structure": {"cell": {"a": 7.553, "b": 8.608, "c": 14.914}, "sites": [["Y", "8f", 0.25, 0.25, 0.25], ["Y", "8g", 0.2508, 0, 0], ["Zn", "8i", 0, 0, 0.1668], ["Ga", "8i", 0, 0, 0.3323], ["Ga", "16m", 0, 0.2487, 0.0838]], "relaxed_in": "r²SCAN", "before_relaxation": {"source": "a guess, made by putting other elements into a known structure and scaling its cell", "space_group": "Fmmm", "cell": {"a": 7.146, "b": 8.981, "c": 15.485}, "sites": [["Y", "8f", 0.25, 0.25, 0.25], ["Y", "8g", 0.2491, 0, 0], ["Zn", "8i", 0, 0, 0.1665], ["Ga", "8i", 0, 0, 0.3319], ["Ga", "16m", 0, 0.2482, 0.0842]]}}, "values": {"formation_energy_eV_per_atom": -0.7, "energy_above_hull_meV_per_atom": 25, "cohesive_energy_eV_per_atom": 3.74, "band_gap_eV": 0.0, "states_at_fermi_level_per_eV_per_atom": 0.49, "unenhanced_sommerfeld_coefficient_mJ_per_K2_per_mol_of_atoms": 1.15, "density_g_per_cm3": 6.2, "volume_Å3_per_atom": 20.2, "magnetic_order": "none", "dimensions_of_bonding": 3, "is_polar": false, "nearest_neighbours_Å": {"Zn–Ga": 2.47, "Y–Ga": 3.12}, "neighbours": {"Y1": "8 Ga at 3.12 Å and 4 Zn at 3.12 Å", "Y2": "10 Ga (4 at 3.12 and 6 at 3.13 Å) and 2 Zn at 3.13 Å", "Zn": "3 Ga at 2.47 Å and 6 Y (4 at 3.12 and 2 at 3.13 Å)", "Ga1": "1 Zn at 2.47 Å, 2 Ga at 2.50 Å and 6 Y (4 at 3.12 and 2 at 3.13 Å)", "Ga2": "1 Zn at 2.47 Å, 2 Ga at 2.50 Å and 6 Y (4 at 3.12 and 2 at 3.13 Å)"}, "shortest_distances_of_other_pairs_Å": {"Y–Y": 3.76}, "lowest_mixture_of_other_formulas": [{"formula": "YGa2", "space_group": "P6/mmm", "share_of_atoms": 0.5, "formation_energy_eV_per_atom": -0.773, "structure_is_from": "the Materials Project"}, {"formula": "YZnGa", "space_group": "P6_3mc", "share_of_atoms": 0.5, "formation_energy_eV_per_atom": -0.677, "structure_is_by_analogy": true}], "energy_above_that_mixture_meV_per_atom": 25}, "notes_on_the_results": {"notes": ["DFT reaches this structure both by itself and after a learned potential has taken the relaxation's first steps. No distortion of lower symmetry was looked for, except any that an order of spins or orbitals brings, so the crystal may be unstable against one.", "Another structure of this formula, one from Alexandria in space group Imm2, lies 3 meV per atom above the crystal, which counts as a tie, and has nearly the same volume.", "No lower state came from starting with parallel or opposed spins."]}, "run_times": {"relaxation_and_ground_state": ["The learned potential PET-MAD, first guess at the structure, which DFT may not use (12 atoms): 9 s on 4 vCPUs (Intel Xeon).", "r²SCAN single point, 7 runs (12 atoms): from 15 s (128 k-points, light settings) to 34 s (36 k-points, spin-polarised) on 4 vCPUs (Intel Xeon), summing to 3.0 min.", "r²SCAN single point, 5 runs: from 9 s (12 atoms, 400 k-points) to 22 s (24 atoms, 64 k-points, spin-polarised, light settings) on 16 vCPUs (Intel Xeon), summing to 73 s.", "r²SCAN relaxation, 2 runs (12 atoms): 10 s (189 k-points, 6 steps) and 21 s (400 k-points, 4 steps) on 16 vCPUs (Intel Xeon).", "r²SCAN relaxation (12 atoms, 63 k-points, 5 steps): 18 s on 4 vCPUs (Intel Xeon).", "r²SCAN single point with band energies (12 atoms, 192 k-points, bands at 193 k-points): 20 s on 16 vCPUs (Intel Xeon).", "Together these used 47 vCPU-minutes."]}}